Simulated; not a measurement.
{"formula": "Ga8As7P", "space_group": "F-43m", "property": "point defect", "of": {"defect": "interstitial P"}, "method": {"name": "r²SCAN supercell at one k-point, searched from several starting structures in PBEsol, corrected for its size, and set against HSE06's band edges", "program": "VASP 6.6.1, with our DFT code for the band edges and the permittivity, and pydefect 0.10.1 for the correction", "known_error": "This sort of defect wasn't checked systematically, but donors' levels deeper than 0.1 eV were 0.4 eV from measured ones on average, and anion vacancies' 0.6 eV; formation energies were 0.5 eV off for Schottky and Frenkel pairs, nearly all in halides, and a like calculation of neutral oxygen vacancies was 0.8 eV off."}, "notes": ["The remaining notes are on the crystal's structure and ground state.", "The gap in r²SCAN is typically 20 to 30% too narrow, by our tests."], "caution": "Some of these results are doubtful; see the notes after them.", "values": {"host_band_gap_eV": 1.49, "stable_charges": [1, 0, -1], "transition_levels": [{"charges": "+1/0", "above_valence_band_eV": 0.08, "below_conduction_band_eV": 1.41}, {"charges": "0/-1", "above_valence_band_eV": 0.88, "below_conduction_band_eV": 0.61}], "formation_energy_with_fermi_level_at_valence_band_top_eV": {"+1": 3.21, "0": 3.29, "-1": 4.17}, "formation_energy_with_fermi_level_in_mid_gap_eV": 3.29, "growth_for_these_energies": {"favours_the_defect": "most", "chemical_potentials_from_elements_at_0_K_eV": {"P": -0.14}, "in_equilibrium_with": ["elemental As", "solid GaP from the Materials Project"]}, "opposite_growth": {"chemical_potentials_from_elements_at_0_K_eV": {"P": -1.05}, "in_equilibrium_with": ["elemental Ga", "solid GaAs from the Materials Project"], "adds_to_formation_energy_eV": 0.91}, "unpaired_electrons": {"+1": 0, "0": 1, "-1": 0}, "capture_of_a_carrier": {"charge_before": -1, "captures": "hole", "zero_phonon_line_eV": 0.88, "relaxation_energy_eV": 0.23, "mean_phonon_energy_meV": 29, "huang_rhys_factor": 7.9, "classical_barrier_to_nonradiative_capture_eV": 0.46, "emission_peak_if_radiative_eV": 0.65, "emission_width_at_300_K_eV": 0.27}}, "structure": {"cell": {"a": 11.278}, "sites": [["Ga", "16e", 0.1251, 0.1251, 0.1251], ["Ga", "16e", 0.6227, 0.6227, 0.6227], ["As", "4a", 0, 0, 0], ["As", "24g", -0.0001, 0.25, 0.25], ["P", "4b", 0.5, 0.5, 0.5]], "relaxed_in": "r²SCAN", "starting_structure": "an ordered model of a disordered alloy, made by putting other elements into a structure from the Materials Project or the Crystallography Open Database and relaxing it with the learned potential PET-OMat"}, "ground_state": {"method": "r²SCAN", "program": "our DFT code", "energy_above_hull_meV_per_atom": 3, "magnetic_order": "none"}, "notes_on_the_results": {"notes": ["Charges from +1 to −3 were calculated, in a supercell of 64 atoms whose images lie 11.3 Å apart. There, at one mean-value k-point, away from Γ, VASP relaxed 17 defect structures with PBEsol, and then, with r²SCAN, the best at each charge that the defect held. A relaxation stops, often at its first step in the second functional, once it is predicted to gain under 4 meV more in the first or 8 meV in the second, and that gain is counted. One that runs out of steps may have up to 50 meV left. The size correction (after Kumagai and Oba) uses a static permittivity of 13.2.", "Aligned by the mean electrostatic potential, HSE06's valence-band top lies 0.17 eV below r²SCAN's, and its conduction-band bottom 0.24 eV above r²SCAN's, whose gap is 1.08 eV with the supercell's settings. Unless it is said below, a deep level stays put while those edges move, so its depth changes by that edge's shift.", "At a charge of −1, it has 1 P at 2.19 Å and 2 Ga at 2.23 to 2.36 Å, and one P atom has moved 1.0 Å away from it. At a charge of 0, with one unpaired electron and 65% of the atoms' spin on two P, it has 1 P at 2.13 Å and 2 Ga at 2.27 to 2.52 Å, and one P atom has moved 1.0 Å away from it. At a charge of +1, it has 3 As at 2.38 to 2.47 Å and 3 Ga at 2.48 to 2.57 Å.", "These energies put the crystal 3 meV per atom above its competing phases of other formulas, which is within the functional's error, so it is taken as level with them, which narrows the chemical potentials' range or fixes them. From its element at 0 K, whatever else that would form, it costs 0.14 eV less.", "At a charge of −1 the defect can capture a hole from the valence-band top, which frees 0.88 eV. The atoms then move, by 3.3 amu^½ Å in mass-weighted distance, and give 0.23 eV to phonons, so the emission peaks at 0.65 eV. Of that relaxation, 0.02 eV is the correction for the cell's size, mostly for the ions' polarisation beyond it. The motion and its forces are only those within the cell. By the forces that set off that motion, the phonons' mean energy is 29 meV, and so the Huang–Rhys factor is 7.9. That makes the band 0.19 eV wide at half its height in the cold, and 0.27 eV at 300 K. The two states' parabolas cross 0.46 eV up, which is the classical barrier to capture without light. Any error in HSE06's gap passes into these energies. Stiff modes rule the phonons' mean energy, so the Huang–Rhys factor is a lower bound. In our tests in GaN, this method's emission peaks were 0.15 to 0.9 eV too low.", "With the Fermi level at the valence-band top, the formation energy is 9.60 eV at a charge of −3. By these runs that charge is never stable, and in a larger cell the defect may not keep it.", "The level (+1/0) lies inside r²SCAN's own valence band, and would leave the gap if it moved with that edge to HSE06's. The level (+1/0) lies so near the valence-band top that the charge +1 may not be stable. Each charge's spin was chosen in PBEsol, at a k-point that splits degenerate levels, so a higher one may be the true one. Only its likeliest places were calculated, so a lower one may have been missed. Only the nearest neighbours are listed, so longer bonds may be left out."]}, "run_times": {"this_property": ["Our DFT code, r²SCAN single point (16 atoms, 3×3×3 k-mesh): 8 s on 4 vCPUs (AMD EPYC).", "Our DFT code, HSE06 single point (16 atoms, 4×4×4 k-mesh): 50 s on 16 vCPUs (AMD EPYC).", "Our DFT code, r²SCAN single point with band energies (16 atoms, 4×4×4 k-mesh, bands at 4 k-points): 12 s on 4 vCPUs (AMD EPYC).", "Our DFT code, r²SCAN DFPT Γ-point phonons, permittivity and Born charges with their ground state (16 atoms, 4×4×4 k-mesh, 7×7×7 k-mesh for the density and further k-points of its own for the field's response): 97 s on 16 vCPUs (AMD EPYC).", "pydefect, finite-size charge corrections, 19 runs: 2 to 3 s each on 4 vCPUs (Intel Xeon), summing to 41 s.", "Its runs, timed or not, include those on the perfect crystal, and any on an element, but not those behind its hull of competing phases."]}}